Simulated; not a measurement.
{"formula": "Li3CdF6", "space_group": "R3", "property": "magnetic ground state among collinear orders", "method": {"name": "r²SCAN", "program": "dft", "known_error": "On oxides and halides that come out as metals without a U in our tests, it told rightly whether a magnet has a net moment or is an antiferromagnet in 25 of 44, and gave moments to 32 of 38 that have no magnetic order. Its competing phases and elements may have used any of our builds. Put on one zero, their energies agreed within 0.13 meV per atom in nine of ten, but about one magnetic run in fifty ended in another state."}, "notes": ["The moments are spins alone, and a site's is that within a sphere whose radius is about 0.4 of its atom's shortest bond.", "A label such as F1 counts that element's sites, in the structure's order.", "Without a U, r²SCAN can turn an insulating oxide or halide with moments into a metal.", "r²SCAN can give a metal moments that are too large, or that the real one lacks, and can choose the wrong order."], "caution": "Some of these results are doubtful; see the notes after them.", "structure": {"cell": {"a": 5.145, "c": 13.858}, "sites": [["Li", "3a", 0, 0, 0], ["Li", "3a", 0, 0, 0.206], ["Li", "3a", 0, 0, 0.4994], ["Cd", "3a", 0, 0, 0.7056], ["F", "9b", 0.0104, 0.6909, 0.6012], ["F", "9b", 0.0259, 0.3097, 0.1053]], "relaxed_in": "r²SCAN", "starting_structure": "a calculated one from the Alexandria database"}, "values": {"magnetic_order": "ferromagnetic", "kind_of_order_is_decided_in_this_method": true, "net_moment_μB_per_formula_unit": 1.0, "magnetisation_T": 0.11, "site_moments_μB": {"Cd": 0.18, "F1": 0.15, "F2": 0.13}, "spin_polarisation_at_fermi_level_percent": -100, "whole_band_gap_of_the_insulating_spin_eV": 6.77, "list_of_orders": [{"order": "parallel spins", "energy_meV_per_magnetic_atom": 0}, {"order": "spins opposed in 1/3 of the Cd–Cd pairs at 5.14 Å and 1/6 at 5.49 Å", "energy_meV_per_magnetic_atom": 9.5}, {"order": "spins opposed in 2/3 of the Cd–Cd pairs at 5.14 Å and 1/3 at 5.49 Å", "energy_meV_per_magnetic_atom": 18.8}, {"order": "spins opposed in 2/3 of the Cd–Cd pairs at 5.14 Å and 2/3 at 5.49 Å", "energy_meV_per_magnetic_atom": 30}]}, "ground_state": {"method": "r²SCAN", "program": "dft", "energy_above_hull_meV_per_atom": 90}, "notes_on_the_results": {"notes": ["By their coarse meshes of k-points, the list's energies can be several meV off.", "The polarisation is averaged over about 0.1 eV, and is negative since it favours the minority spin.", "This is the lowest state found from eight collinear starts. The list's distances and energies, per Cd, are from rougher runs with fewer k-points, on the structure relaxed from parallel spins. With the full k-points, and relaxed only where that promised a gain, the best other state of short period (spins opposed in 2/3 of the pairs at 5.14 Å and 1/3 at 5.49 Å) lies 19.1 meV per Cd higher. An order that turns over less often, as with two layers up and two down, or unevenly, as with one spin in four, lies closer to parallel spins, at +9.6 meV per Cd with the full k-points, but isn't counted as the best other state. The list leaves out further states, from +31 up.", "The Cd ions lie on a symmetry axis and, by a rough count from the net moment, may have their d level partly filled. Uniform strains that split it led to no clearly lower state, but no run started from a Jahn–Teller distortion that alternates from ion to ion. So r²SCAN could have missed a gap that needs such a distortion, or an order of the orbitals or charges.", "It is a half-metal, with its gap in the majority spin."]}}